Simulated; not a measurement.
{"formula": "Ba5As2OSe", "space_group": "Cmc2_1", "property": "orbital make-up of the electronic states", "method": {"name": "r²SCAN+rVV10, with Löwdin's projections of the states", "program": "our DFT code", "known_error": "In our tests on 61 crystals, our DFT code and VASP agreed within 0.05 eV on a centre and 1 point on a share nine times in ten, but another choice of orbitals often changes a share by 10 to 60% of itself, and typically moves a centre by 0.1 eV, or by 0.3 for an early metal's d and 0.7 for a metal's p."}, "notes": ["Our DFT code projects the states on free atoms' orbitals, made orthogonal by Löwdin's method, and our own script averages over energy, so counts and shares are approximate.", "A shell's centre is the mean energy of the middle 80% of its filled states, over all its element's atoms, and its marks are the means around their 10% and 90% points. Its count includes its share of the bonds, so a formally empty shell has one too.", "What a shell has below the lowest energy that is counted, as in the 2s bands of N, O and F, is left out, so its count can be short.", "Energies are from the valence-band top, and states are counted down to −12 eV, or −17 for Ba 5p and As 4s. A shell may have gaps between its marks, so its centre is a mean and needn't be a level. Weight in a distant band can pull a mark far out, and the centre too.", "The shares of the highest filled and the lowest empty state are means over any states that are degenerate with them. Those within 0.3 eV can differ, since a flatter band nearby can outweigh that state.", "The rest of the states lies in shells that aren't named, such as most elements' outer s, or in no orbital, as between the atoms. Most metals' empty p shells aren't projected on, so their neighbours' counts and shares take in part of that weight.", "The empty d shell of Ba is projected on for the shares, and not for the counts.", "The d shell of Ba is wide enough to take in part of the neighbours' states, so its weight in the filled states can be too high.", "These states are calculated without spin–orbit coupling, which would split Ba 5p and Se 4p."], "caution": "The crystal's structure or ground state is in some doubt; see the notes after the results.", "values": {"filled_shells": {"Ba 5p": {"electrons_per_atom": 5.9, "centre_eV": -13.31, "lower_mark_eV": -13.9, "upper_mark_eV": -12.6}, "As 4s": {"electrons_per_atom": 1.8, "centre_eV": -8.93, "lower_mark_eV": -9.6, "upper_mark_eV": -8.8}, "As 4p": {"electrons_per_atom": 4.9, "centre_eV": -0.94, "lower_mark_eV": -1.5, "upper_mark_eV": -0.5}, "O 2p": {"electrons_per_atom": 5.2, "centre_eV": -2.96, "lower_mark_eV": -3.4, "upper_mark_eV": -2.5}, "Se 4p": {"electrons_per_atom": 5.3, "centre_eV": -2.61, "lower_mark_eV": -2.9, "upper_mark_eV": -2.1}}, "shares_within_0.3_eV_of_the_valence_band_top_percent": {"As 4p": 78, "Ba 5d": 15, "Se 4p": 2, "the rest": 5}, "shares_within_0.3_eV_of_the_conduction_band_bottom_percent": {"Ba 5d": 92, "As 4p": 4, "Se 4p": 1, "the rest": 3}, "shares_of_the_highest_filled_state_percent": {"As 4p": 86, "Ba 5d": 6, "Se 4p": 4, "the rest": 4}, "shares_of_the_lowest_empty_state_percent": {"Ba 5d": 96, "the rest": 3}}, "structure": {"cell": {"a": 4.717, "b": 18.728, "c": 13.606}, "sites": [["Ba", "4a", 0, 0.0092, 0], ["Ba", "4a", 0, 0.2831, 0.2987], ["Ba", "4a", 0, 0.3418, 0.6241], ["Ba", "4a", 0, 0.3506, 0.9826], ["Ba", "4a", 0, 0.4775, 0.2335], ["As", "4a", 0, 0.1052, 0.2993], ["As", "4a", 0, 0.1463, 0.6529], ["O", "4a", 0, 0.4767, 0.5663], ["Se", "4a", 0, 0.1806, 0.96]], "relaxed_in": "r²SCAN+rVV10", "starting_structure": "a calculated one from the Alexandria database"}, "ground_state": {"method": "r²SCAN+rVV10", "program": "our DFT code", "energy_above_hull_meV_per_atom": 46, "magnetic_order": "none"}, "notes_on_the_results": {"notes": ["The highest energy at which Ba 5p holds most of the states is −12.17 eV, and the next band begins 0.05 eV above that.", "The remaining notes are on the crystal's structure and ground state.", "At its size, the gap in r²SCAN+rVV10 is typically 20 to 40% too narrow, by our tests, and can be under half the real one."]}, "run_times": {"this_property": ["Our DFT code, r²SCAN+rVV10 single point with density of states, 2 runs (18 atoms, 147 k-points, 576-point k-mesh for the density of states): 2.2 to 3.1 min each on 16 vCPUs (AMD EPYC).", "Of these, the runs added for the analysis of the shells (methods run: r²SCAN+rVV10) used 49 vCPU-minutes.", "Of these, the runs added for the analysis of the band edges (methods run: r²SCAN+rVV10) used 35 vCPU-minutes.", "A calculation may also rest on runs that weren't added for it."]}}